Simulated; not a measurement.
{"formula": "CaCu8In3", "space_group": "R3m", "property": "electric field gradients and quadrupole couplings", "method": {"name": "r²SCAN", "program": "dft", "known_error": "In our tests on 74 crystals, 83 quadrupole couplings of various elements lay typically 10% from the measured ones, and within 25% four times in five, though small ones can be far off."}, "notes": ["The gradients are for atoms at rest. Vzz is the tensor's principal value of largest size. A coupling is the size of eQVzz/h, for the isotope's tabulated quadrupole moment Q (Stone, IAEA, INDC(NDS)-0833, 2021). A site's number counts its element's sites in the structure's order.", "Spin–orbit coupling is left out, which can move the gradients at and beside In. In our tests it moved some heavy elements' by next to nothing, and Bi's in Bi₂Se₃ by over half."], "caution": "Some of these results are doubtful; see the notes after them.", "values": {"sites": {"Ca": {"Vzz_1e21_V_per_m2": -0.73, "asymmetry": 0.0, "isotope": "43Ca", "quadrupole_coupling_size_MHz": 0.716, "highest_NQR_line_MHz": 0.154}, "Cu1": {"Vzz_1e21_V_per_m2": -5.98, "asymmetry": 0.0, "Vzz_axis": "along c", "isotope": "63Cu", "quadrupole_coupling_size_MHz": 31.8, "highest_NQR_line_MHz": 15.9}, "Cu2": {"Vzz_1e21_V_per_m2": -5.78, "asymmetry": 0.0, "Vzz_axis": "along c", "isotope": "63Cu", "quadrupole_coupling_size_MHz": 30.7, "highest_NQR_line_MHz": 15.4}, "Cu3": {"Vzz_1e21_V_per_m2": -5.96, "asymmetry": 0.02, "Vzz_axis": "at 34° to its shortest bond (to Cu)", "isotope": "63Cu", "quadrupole_coupling_size_MHz": 31.7, "highest_NQR_line_MHz": 15.8}, "Cu4": {"Vzz_1e21_V_per_m2": -5.58, "asymmetry": 0.09, "Vzz_axis": "at 31° to its shortest bond (to Cu)", "isotope": "63Cu", "quadrupole_coupling_size_MHz": 29.7, "highest_NQR_line_MHz": 14.9}, "In1": {"Vzz_1e21_V_per_m2": 4.16, "asymmetry": 0.0, "isotope": "115In", "quadrupole_coupling_size_MHz": 77.7, "highest_NQR_line_MHz": 12.9}, "In2": {"Vzz_1e21_V_per_m2": 0.84, "asymmetry": 0.0, "isotope": "115In", "quadrupole_coupling_size_MHz": 15.8, "highest_NQR_line_MHz": 2.63}, "In3": {"Vzz_1e21_V_per_m2": -5.84, "asymmetry": 0.0, "isotope": "115In", "quadrupole_coupling_size_MHz": 109, "highest_NQR_line_MHz": 18.2}}}, "structure": {"cell": {"a": 5.029, "c": 24.807}, "sites": [["Ca", "3a", 0, 0, 0], ["Cu", "3a", 0, 0, 0.1871], ["Cu", "3a", 0, 0, 0.6878], ["Cu", "9b", 0.1654, 0.8346, 0.7722], ["Cu", "9b", 0.1676, 0.8324, 0.2688], ["In", "3a", 0, 0, 0.377], ["In", "3a", 0, 0, 0.4995], ["In", "3a", 0, 0, 0.8742]], "relaxed_in": "r²SCAN", "starting_structure": "a calculated one from the Alexandria database"}, "ground_state": {"method": "r²SCAN", "program": "dft", "energy_above_hull_meV_per_atom": 60, "magnetic_order": "none"}, "notes_on_the_results": {"notes": ["At Cu3, a coarser mesh of k-points changes the gradient by 6%.", "By Löwdin's projections, Cu1's d orbitals hold 9.77 electrons, and dxy + dx²−y² − (dxz + dyz)/2 − dz² is 0.00, with z along the axis of Vzz; Cu2's d orbitals hold 9.76 electrons, and dxy + dx²−y² − (dxz + dyz)/2 − dz² is +0.01, with z along the axis of Vzz; Cu3's d orbitals hold 9.76 electrons, and dxy + dx²−y² − (dxz + dyz)/2 − dz² is −0.01, with z along the axis of Vzz. These counts move charge from anions to cations, so they compare only between sites with like neighbours, and to about 0.03 electron. A positive imbalance makes Vzz more positive, but uneven p orbitals, which aren't counted, often outweigh it.", "At Ca, In1, In2 and In3, a coarser mesh of k-points may change the gradient by up to a quarter, or by 0.04 × 10²¹ V/m² where it is small."]}, "run_times": {"this_property": ["r²SCAN single point with electric field gradients (12 atoms, 1,323 k-points): 30 s on 16 vCPUs (AMD EPYC).", "r²SCAN single point with electric field gradients (12 atoms, 500 k-points): 55 s on 4 vCPUs (AMD EPYC).", "r²SCAN single point (12 atoms, 500 k-points): 63 s on 4 vCPUs (AMD EPYC).", "Together these used 16 vCPU-minutes."]}}